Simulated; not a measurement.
{"material": "amorphous SiO₂/largely crystalline HfO₂ with an oxide layer of 75% Dy and 25% B", "family": "dipole layers between amorphous silica and largely crystalline hafnia", "design": {"dopant": "Dy", "codopant": "B", "share": 25}, "added_cations_1e14_per_cm2": {"B": 1.81, "Dy": 5.44}, "method": "Learned potentials made this structure. NEP89 quenched the two films, and PET-MAD relaxed them, and then, with every mass set to 25 u, melted the middle of the stack at 5000 K, held it at 3200 K for 4.5 ps, cooled it to 1400 K in 9 ps and then to 100 K, and relaxed it. r²SCAN in our DFT code at 500 eV (PAW, Γ point, dipole correction) then relaxed it for up to 12 steps, towards 0.12 eV/Å. Atoms tagged 0 stayed where the potentials put them, and those tagged 2 moved as one body. The undoped stacks' and crystalline oxides' values were calculated beforehand in our DFT code, with the same PAW files. A threshold shift is the vacuum step of a blank, which is the same stack with a layer of HfO₂, less this stack's. The learned potential is poor for open 4f shells, so it melted Y in place of Dy, and only the DFT relaxation tells the two apart. There Dy is trivalent, with its 4f electrons held in the core, so their levels are left out of the gap.", "check_against_measurements": "This method missed its check: for six elements, differences between mean shifts were 0.32 V off, where 0.25 was allowed and predicting no change gives 0.44. That supports a large change's direction, and not its size. The other quantities are unchecked. No measured shift was compared for B. Measured with Dy alone, in other stacks: about −0.25 V from a 1 nm cap, of which an unknown share reached the interface (Van Elshocht et al., Journal of Vacuum Science and Technology B 27, 209, 2009).", "limits": "There is no silicon channel, gate metal or fixed charge, and the layer was put at the interface by hand. The potentials have no explicit long-range electrostatics. PET-MAD's energies favour large dipoles more than r²SCAN's do, so it probably exaggerates differences between layers. The slab's free faces can set its gap. The melt's height is fixed by an assumed volume for each oxide, which the added thickness mostly repeats.", "note": "This is one small glass. Its step scatters from glass to glass by 0.6 to 1.2 V, depending on the layer, so only the mean of many is a prediction. A state's shares are as our DFT code divides it among the atoms, and another division would give other shares.", "caution": "Some of these results are doubtful; see the notes after them.", "zero_of_the_shifts": "The blank only adds HfO₂ to HfO₂, which should shift nothing, yet its vacuum step lies 0.26 ± 0.05 V from that of the stack with no layer, for an unknown cause. So the zero of these shifts is unsure by about that much, and those from the blank were mostly more negative than the measured ones. This layer's mean shift is negative from the blank and positive from the stack with no layer, so the calculation doesn't show which way it moves a threshold.", "threshold_shift_of_all_cells_V": {"mean": -0.259, "standard_error": 0.069, "cells": 128, "mean_from_the_stack_with_no_layer": 0.006}, "r2SCAN": {"vacuum_step_hafnia_less_silica_eV": -0.764, "slab_gap_eV": 4.422, "highest_filled_state_shares": {"O": 0.95, "Si": 0.0, "Hf": 0.04, "Dy": 0.0, "B": 0.0}, "lowest_empty_state_shares": {"O": 0.39, "Si": 0.0, "Hf": 0.61, "Dy": 0.0, "B": 0.0}, "threshold_shift_V": -0.121, "largest_force_left_eV_per_angstrom": 0.056, "dopants": {"B": {"effective_coordination_number": 2.97, "oxygen_bond_angstrom": 1.375, "share_of_its_oxygens_on_Si": 0.5, "share_of_its_oxygens_on_Hf": 0.67}, "Dy": {"effective_coordination_number": 4.85, "oxygen_bond_angstrom": 2.228, "share_of_its_oxygens_on_Si": 0.32, "share_of_its_oxygens_on_Hf": 0.64}}, "Si_O_Si_bridges": 43, "oxygens_on_one_Si": 10, "O_O_bonds": 0}, "structure_from_the_learned_potentials": {"cell_angstrom": [10.5, 10.5, 29.0], "elements": "O Si O O O O Si O O O Si O O Si O O Si Si Si O O Si O O O Si Si O Si O O O Si O O Si Si O O Si O Si O Si O O O O Si Si O O Si O O Si O O Si O O O O O O O Si O O O Si O O O Hf O O O O O Hf O O Hf O O Hf O O O Hf O O O Hf O O O Hf O Hf O O O O O O O O O O O Hf O O Hf Hf Hf O O Hf O O Hf Hf Hf Hf Hf Hf Hf O O O Hf Hf Hf O O O O O O Hf O Dy Dy O O Dy O Dy B O O O Dy O O O Dy B O O O", "tags": "01001000101100110111010010110011010010011000100000010010000101110110111111221222111211221221211221211122211212222211212222212122211111112111121211111111111111111111", "positions_angstrom": [[7.891, 5.193, 6.362], [9.362, 1.701, 10.284], [6.822, 0.282, 8.092], [1.609, 0.13, 8.042], [1.736, 1.529, 10.368], [0.536, 1.276, 5.921], [8.693, 3.921, 7.026], [8.406, 7.182, 8.063], [3.734, 0.95, 12.019], [0.491, 7.145, 7.956], [9.174, 4.527, 10.162], [7.829, 1.925, 9.869], [2.058, 3.404, 5.412], [9.74, 7.282, 9.002], [9.817, 6.03, 10.08], [7.177, 9.098, 10.019], [4.563, 2.6, 8.301], [2.879, 8.354, 11.51], [7.883, 3.946, 12.863], [8.005, 4.568, 11.298], [5.439, 8.671, 7.795], [2.111, 0.801, 11.796], [3.94, 5.146, 5.274], [1.858, 6.798, 5.683], [2.406, 5.096, 9.72], [4.308, 0.776, 5.972], [8.375, 9.326, 13.899], [1.948, 9.686, 11.496], [6.03, 9.64, 8.946], [7.02, 7.79, 5.889], [4.445, 8.86, 11.946], [6.272, 0.297, 12.199], [7.302, 1.797, 8.358], [9.714, 8.612, 9.917], [4.41, 7.724, 5.528], [0.564, 7.515, 6.359], [8.599, 9.362, 10.824], [9.622, 7.086, 5.732], [4.414, 2.258, 5.223], [3.7, 4.346, 10.477], [1.284, 1.288, 13.063], [1.221, 1.483, 8.845], [6.127, 2.892, 8.398], [3.434, 6.524, 6.009], [7.126, 8.422, 14.439], [3.928, 3.719, 7.346], [5.436, 10.142, 5.615], [4.317, 1.161, 7.564], [8.194, 6.815, 6.483], [3.628, 3.622, 5.757], [8.135, 2.38, 7.074], [2.314, 7.424, 12.677], [0.884, 2.815, 6.341], [3.536, 6.479, 7.619], [10.106, 1.294, 8.928], [1.424, 10.497, 6.421], [8.848, 4.271, 8.587], [2.868, 0.084, 5.684], [5.616, 8.594, 6.178], [9.973, 3.162, 10.705], [0.703, 9.109, 6.102], [8.338, 8.712, 12.305], [3.655, 4.324, 12.049], [4.934, 10.338, 9.907], [10.112, 3.799, 6.253], [3.985, 2.89, 9.785], [3.381, 6.327, 9.218], [1.507, 2.741, 7.858], [4.712, 5.609, 9.933], [9.208, 0.348, 11.198], [4.856, 10.416, 11.532], [3.011, 7.707, 10.012], [7.01, 3.505, 16.509], [8.105, 1.269, 18.024], [10.041, 0.627, 22.247], [8.294, 10.011, 21.96], [9.664, 1.326, 15.934], [6.542, 9.689, 23.772], [8.292, 7.287, 21.768], [8.289, 2.038, 21.761], [9.754, 4.983, 18.416], [4.846, 6.859, 14.249], [6.457, 8.767, 19.904], [4.79, 8.542, 23.349], [10.111, 8.65, 19.524], [8.09, 9.076, 18.031], [1.29, 8.543, 23.353], [1.29, 4.765, 21.963], [7.912, 0.486, 13.865], [4.79, 10.012, 21.958], [8.29, 3.288, 23.347], [4.938, 8.98, 17.954], [8.291, 4.762, 21.961], [6.515, 6.212, 20.025], [8.206, 7.648, 19.539], [3.042, 1.996, 23.716], [3.045, 7.247, 23.725], [5.35, 3.822, 19.023], [6.541, 5.876, 22.252], [5.385, 6.561, 17.604], [7.718, 1.703, 16.045], [3.015, 0.864, 20.198], [4.788, 4.764, 21.961], [6.537, 7.248, 23.72], [6.54, 1.996, 23.714], [1.548, 0.972, 17.972], [2.86, 3.454, 19.759], [4.787, 7.289, 21.765], [3.451, 9.445, 15.818], [4.788, 2.038, 21.761], [10.037, 1.995, 23.72], [1.29, 10.013, 21.96], [3.04, 0.627, 22.246], [1.287, 7.291, 21.77], [1.196, 9.073, 17.074], [8.505, 2.238, 19.729], [8.292, 8.541, 23.351], [6.547, 4.901, 17.934], [3.039, 9.689, 23.773], [1.287, 2.04, 21.763], [4.789, 3.288, 23.346], [10.042, 9.688, 23.776], [10.038, 7.246, 23.729], [1.352, 1.98, 19.659], [10.04, 5.878, 22.254], [4.634, 2.152, 19.673], [1.289, 3.291, 23.349], [6.542, 0.625, 22.245], [3.039, 5.879, 22.253], [6.476, 10.292, 18.379], [8.25, 6.284, 17.979], [3.171, 5.871, 19.98], [2.893, 8.475, 19.26], [3.014, 9.95, 17.742], [4.925, 7.463, 19.429], [1.716, 5.15, 16.496], [6.54, 4.437, 23.774], [3.107, 4.767, 17.831], [9.798, 9.134, 14.566], [10.062, 0.869, 20.04], [4.609, 0.947, 18.118], [10.04, 4.436, 23.777], [1.153, 7.481, 19.607], [3.038, 4.437, 23.776], [0.374, 2.634, 14.591], [1.488, 8.712, 14.934], [8.019, 3.995, 19.052], [1.959, 6.698, 15.319], [3.125, 5.636, 13.658], [9.963, 6.126, 20.158], [5.365, 8.29, 15.883], [3.105, 4.712, 19.184], [2.107, 4.023, 14.872], [7.044, 2.479, 12.836], [6.546, 1.155, 20.058], [6.417, 6.993, 12.882], [6.55, 0.109, 16.31], [7.024, 5.113, 13.534], [10.356, 3.33, 19.465], [10.011, 10.236, 17.757], [7.076, 1.13, 12.934], [9.259, 3.574, 13.599], [10.484, 4.185, 16.682], [0.86, 6.276, 18.052]]}, "structure_after_r2SCAN": {"cell_angstrom": [10.5, 10.5, 29.0], "elements": "O Si O O O O Si O O O Si O O Si O O Si Si Si O O Si O O O Si Si O Si O O O Si O O Si Si O O Si O Si O Si O O O O Si Si O O Si O O Si O O Si O O O O O O O Si O O O Si O O O Hf O O O O O Hf O O Hf O O Hf O O O Hf O O O Hf O O O Hf O Hf O O O O O O O O O O O Hf O O Hf Hf Hf O O Hf O O Hf Hf Hf Hf Hf Hf Hf O O O Hf Hf Hf O O O O O O Hf O Dy Dy O O Dy O Dy B O O O Dy O O O Dy B O O O", "tags": "01001000101100110111010010110011010010011000100000010010000101110110111111221222111211221221211221211122211212222211212222212122211111112111121211111111111111111111", "positions_angstrom": [[7.891, 5.193, 6.362], [9.357, 1.717, 10.279], [6.822, 0.282, 8.092], [1.609, 0.13, 8.042], [1.688, 1.571, 10.375], [0.536, 1.276, 5.921], [8.693, 3.921, 7.026], [8.406, 7.182, 8.063], [3.591, 0.862, 12.006], [0.491, 7.145, 7.956], [9.13, 4.532, 10.158], [7.824, 1.93, 9.863], [2.058, 3.404, 5.412], [9.74, 7.282, 9.002], [9.779, 6.039, 10.095], [7.164, 9.097, 10.016], [4.563, 2.6, 8.301], [2.666, 8.315, 11.408], [7.648, 3.873, 12.724], [7.872, 4.538, 11.187], [5.439, 8.671, 7.795], [1.971, 0.748, 11.77], [3.94, 5.146, 5.274], [1.858, 6.798, 5.683], [2.317, 5.014, 9.592], [4.308, 0.776, 5.972], [8.114, 9.25, 13.838], [1.786, 9.67, 11.342], [6.03, 9.64, 8.946], [7.02, 7.79, 5.889], [4.241, 8.78, 11.839], [6.107, 0.185, 12.075], [7.302, 1.797, 8.358], [9.71, 8.627, 9.888], [4.41, 7.724, 5.528], [0.564, 7.515, 6.359], [8.598, 9.365, 10.807], [9.622, 7.086, 5.732], [4.414, 2.258, 5.223], [3.563, 4.282, 10.433], [1.083, 1.142, 13.019], [1.221, 1.483, 8.845], [6.127, 2.892, 8.398], [3.434, 6.524, 6.009], [6.827, 8.324, 14.189], [3.928, 3.719, 7.346], [5.436, 10.142, 5.615], [4.317, 1.161, 7.564], [8.194, 6.815, 6.483], [3.628, 3.622, 5.757], [8.135, 2.38, 7.074], [2.037, 7.389, 12.535], [0.884, 2.815, 6.341], [3.536, 6.479, 7.619], [10.1, 1.312, 8.918], [1.424, 10.497, 6.421], [8.848, 4.271, 8.587], [2.868, 0.084, 5.684], [5.616, 8.594, 6.178], [9.944, 3.186, 10.709], [0.703, 9.109, 6.102], [8.364, 8.69, 12.268], [3.401, 4.175, 11.98], [4.846, 10.278, 9.839], [10.112, 3.799, 6.253], [3.96, 2.85, 9.765], [3.277, 6.287, 9.192], [1.507, 2.741, 7.858], [4.571, 5.607, 10.016], [9.188, 0.354, 11.177], [4.678, 10.33, 11.452], [2.821, 7.66, 9.922], [6.548, 3.361, 16.155], [7.633, 1.071, 17.694], [9.587, 0.445, 21.845], [7.84, 9.829, 21.558], [9.235, 1.261, 15.737], [6.088, 9.507, 23.37], [7.838, 7.106, 21.366], [7.835, 1.856, 21.359], [9.32, 4.818, 18.05], [4.561, 6.772, 13.986], [6.04, 8.601, 19.568], [4.336, 8.36, 22.947], [9.622, 8.507, 19.15], [7.611, 8.873, 17.624], [0.836, 8.361, 22.951], [0.836, 4.583, 21.561], [7.69, 0.416, 13.729], [4.336, 9.83, 21.555], [7.836, 3.107, 22.945], [4.482, 8.85, 17.674], [7.837, 4.581, 21.558], [6.082, 6.029, 19.632], [7.762, 7.467, 19.152], [2.588, 1.814, 23.314], [2.591, 7.066, 23.323], [4.917, 3.676, 18.678], [6.087, 5.694, 21.849], [4.972, 6.455, 17.24], [7.278, 1.566, 15.752], [2.556, 0.648, 19.747], [4.334, 4.582, 21.559], [6.083, 7.066, 23.318], [6.086, 1.815, 23.312], [1.099, 0.846, 17.533], [2.412, 3.272, 19.371], [4.333, 7.107, 21.363], [3.038, 9.362, 15.573], [4.334, 1.856, 21.358], [9.583, 1.813, 23.317], [0.836, 9.831, 21.558], [2.586, 0.445, 21.843], [0.833, 7.109, 21.368], [0.846, 8.822, 16.939], [8.077, 2.078, 19.351], [7.838, 8.359, 22.949], [6.104, 4.77, 17.577], [2.585, 9.507, 23.371], [0.833, 1.858, 21.361], [4.335, 3.107, 22.944], [9.588, 9.506, 23.374], [9.584, 7.064, 23.327], [0.886, 1.802, 19.249], [9.586, 5.697, 21.852], [4.193, 2.009, 19.288], [0.835, 3.109, 22.947], [6.088, 0.444, 21.843], [2.585, 5.697, 21.851], [6.048, 10.129, 18.064], [7.825, 6.108, 17.58], [2.756, 5.685, 19.614], [2.493, 8.318, 19.036], [2.603, 9.838, 17.543], [4.476, 7.308, 19.092], [1.342, 5.016, 16.216], [6.086, 4.255, 23.372], [2.761, 4.604, 17.479], [9.418, 9.112, 14.745], [9.623, 0.698, 19.634], [4.212, 0.821, 17.735], [9.586, 4.254, 23.374], [0.692, 7.383, 19.204], [2.584, 4.255, 23.374], [0.064, 2.51, 14.494], [1.171, 8.594, 14.765], [7.587, 3.825, 18.655], [1.638, 6.595, 15.099], [2.828, 5.552, 13.495], [9.507, 5.978, 19.761], [5.003, 8.249, 15.612], [2.707, 4.533, 18.83], [1.784, 3.926, 14.608], [6.815, 2.398, 12.667], [6.094, 0.994, 19.697], [6.143, 6.873, 12.671], [6.107, -0.062, 15.96], [6.746, 5.015, 13.371], [9.908, 3.165, 19.099], [9.545, 10.014, 17.301], [6.878, 1.054, 12.78], [9.014, 3.487, 13.443], [10.129, 3.999, 16.355], [0.435, 6.11, 17.71]]}, "notes_on_the_results": {"known_limit": "Where our DFT code holds a lanthanide's 4f shell in the core, it uses pslibrary's PAW files with an added f projector. That projector was set by agreement with VASP, so a repeat in VASP isn't wholly independent. "}, "run_times": ["melt and quench of 2 cells with the learned potential PET-MAD, 64 runs (164 atoms): 3,274 to 5,510 s each on 4 vCPUs (AMD EPYC).", "r²SCAN relaxation in our DFT code, 128 runs (164 atoms): 138 to 979 s each on 16 vCPUs (AMD EPYC, Intel Xeon).", "HSE06 single point in our DFT code, 4 runs (164 atoms): 504 to 807 s each on 16 vCPUs (AMD EPYC)."]}